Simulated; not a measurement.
{"formula": "BeO", "space_group": "P6_3mc", "property": "Seebeck coefficient against doping and temperature", "of": {"carriers": "holes"}, "method": {"name": "Boltzmann equation at a constant relaxation time, on r²SCAN's bands with spin–orbit coupling", "program": "The DFT code and BoltzTraP2 26.3.1", "known_error": "In our only tests with gaps over 1 eV in r²SCAN, on three oxides and TiCoSb, whose gaps reach 2.2 eV, it fell short of all 14 measured coefficients, typically by a third."}, "notes": ["BoltzTraP2 interpolated the bands from 143 k-points that symmetry leaves distinct, and misses further points near the edges by about 1 meV.", "Each mass is that of one parabolic band with as many holes and the same conductivity or Seebeck coefficient.", "The values without an axis are for grains of all orientations side by side.", "While one sign of carrier conducts, the coefficient depends on how the relaxation time changes with energy, and not on its length. The second set of values has scattering in proportion to the density of states, which in doped crystals missed measurements by more, nearly always falling short, and sometimes had the wrong sign.", "Doping only moves the Fermi level in the static crystal's bands, which is crude at 10²¹ per cm³. Phonon drag and polarons are left out, and whether the crystal can be so doped or so heated isn't calculated.", "The remaining notes are on the crystal's structure and ground state.", "The gap in r²SCAN is typically 20 to 30% too narrow, by our tests."], "caution": "Some of these results are doubtful; see the notes after them.", "values": {"net_doping_per_cm3": [1e+18, 1e+19, 1e+20, 1e+21], "seebeck_coefficient_microvolt_per_K": {"300 K": [633, 437, 256, 115], "600 K": [761, 563, 368, 187], "900 K": [821, 622, 425, 235]}, "seebeck_coefficient_with_scattering_by_density_of_states_microvolt_per_K": {"300 K": [515, 319, 147, 75], "600 K": [666, 468, 278, 133], "900 K": [746, 548, 353, 179]}, "seebeck_coefficient_by_axis_microvolt_per_K": {"a": {"300 K": [668, 471, 284, 122], "600 K": [777, 579, 382, 194], "900 K": [830, 632, 434, 241]}, "c": {"300 K": [603, 407, 230, 106], "600 K": [741, 543, 349, 176], "900 K": [807, 609, 412, 226]}}, "conductivity_over_relaxation_time_1e18_per_ohm_m_s": {"300 K": [0.015, 0.14, 1.4, 13], "600 K": [0.013, 0.13, 1.3, 13], "900 K": [0.013, 0.13, 1.3, 13]}, "conductivity_over_relaxation_time_by_axis_1e18_per_ohm_m_s": {"a": {"300 K": [0.0099, 0.1, 1.0, 11], "600 K": [0.011, 0.11, 1.1, 11], "900 K": [0.011, 0.11, 1.1, 12]}, "c": {"300 K": [0.024, 0.23, 2.1, 16], "600 K": [0.017, 0.17, 1.7, 16], "900 K": [0.016, 0.16, 1.6, 15]}}, "fermi_level_below_the_valence_band_top_eV": {"300 K": [-0.12, -0.06, 0.01, 0.11], "600 K": [-0.31, -0.19, -0.07, 0.08], "900 K": [-0.52, -0.34, -0.16, 0.04]}, "conductivity_mass_in_electron_masses": {"300 K": [1.9, 2.0, 2.1, 2.2], "600 K": [2.1, 2.1, 2.2, 2.2], "900 K": [2.2, 2.2, 2.2, 2.2]}, "seebeck_mass_in_electron_masses": {"300 K": [2.9, 3.0, 3.3, 4.3], "600 K": [4.0, 4.0, 4.0, 4.3], "900 K": [4.2, 4.2, 4.2, 4.3]}, "highest_power_factor_over_relaxation_time_1e10_W_per_m_K2_s": {"300 K": 17, "600 K": 45, "900 K": 71}, "doping_at_that_power_factor_per_cm3": {"300 K": 1e+21, "600 K": 1e+21, "900 K": 1e+21}, "seebeck_coefficient_at_that_power_factor_microvolt_per_K": {"300 K": 115, "600 K": 187, "900 K": 235}, "gap_of_these_bands_eV": 8.55}, "structure": {"cell": {"a": 2.69, "c": 4.37}, "sites": [["Be", "2b", "1/3", "2/3", 0], ["O", "2b", "1/3", "2/3", 0.3777]], "relaxed_in": "r²SCAN", "starting_structure": "a measured one from the Crystallography Open Database"}, "ground_state": {"method": "r²SCAN", "program": "dft", "energy_above_hull_meV_per_atom": 0, "magnetic_order": "none"}, "notes_on_the_results": {"notes": ["The bands have a gap of 8.55 eV, against a gap of 8.55 eV without spin–orbit coupling.", "Within 0.3 eV of their top, the valence bands have maxima at Γ (one valley), at Γ (one valley, 0.03 eV lower) and at Γ (one valley, 0.06 eV lower).", "The highest power factor is sought among the dopings of 10¹⁷ to 10²¹ per cm³ that give the coefficient the carriers' own sign, and leave the Fermi level within 0.5 eV of the gap. At 300, 600 and 900 K it is still rising at one of those limits."]}, "run_times": {"this_property": ["r²SCAN+SOC single point with band energies, 3 runs (4 atoms, 486 k-points): from 5 s (bands at 5 k-points) to 10 s (bands at 120 k-points) on 4 vCPUs, summing to 23 s.", "BoltzTraP2, band interpolation and Boltzmann transport (4 atoms, 12 bands, 143 irreducible k-points): 24 s on 4 vCPUs (Intel Xeon).", "BoltzTraP2, band interpolation and search for valleys (4 atoms, 12 bands, 143 irreducible k-points): 11 s on 4 vCPUs (Intel Xeon).", "Together these used 3.9 vCPU-minutes."]}}